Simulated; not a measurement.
{"material": "amorphous Cu₉₀Hf₁₀", "nominal_atomic_percent": {"Cu": 90.0, "Hf": 10.0}, "how_its_cells_were_made": "The learned potential PET-MAD-S 1.6 cooled 6 melts of about 100 atoms (starting temperature 1500 to 1900 K) at 13 to 36 K/ps, with its pressure corrected to DFT's, to 45% of their starting temperature, and then to 300 K in a few ps. VASP, in r²SCAN at one k-point, without spin, then relaxed each glass's atoms and volume at 0 K. So fast a quench leaves more disorder than a real glass has, and the composition may really crystallise or unmix.", "cell": "Number 3 of 4. One cell's values scatter about the glass's.", "atoms_in_the_cell": {"Cu": 90, "Hf": 10}, "structure": {"method": "A learned potential's quench, relaxed in r²SCAN by VASP.", "cubic_cell_side_angstrom": 10.851, "positions_angstrom": {"Cu": [[0.53, 7.59, 9.44], [9.95, 3.98, 7.12], [1.65, 1.41, 7.98], [5.14, 5.99, 8.32], [3.06, 7.05, 9.64], [6.35, 1.11, 8.84], [6.48, 4.49, 5.1], [7.35, 0.49, 4.37], [0.44, 5.88, 6.86], [2.86, 7.96, 5.15], [3.58, 4.13, 8.82], [1.67, 8.83, 2.87], [4.09, 8.24, 7.62], [10.57, 3.04, 3.0], [4.62, 10.21, 9.28], [3.19, 8.9, 0.44], [4.52, 4.18, 6.61], [6.33, 2.64, 3.61], [2.43, 2.66, 1.31], [2.83, 2.36, 5.89], [4.72, 1.04, 5.06], [2.83, 10.59, 4.05], [0.3, 0.49, 9.73], [4.13, 1.75, 7.96], [7.07, 6.29, 0.67], [4.96, 9.08, 5.26], [2.85, 6.07, 7.42], [4.25, 6.76, 1.0], [7.29, 9.5, 8.52], [2.16, 9.4, 9.1], [9.23, 8.61, 4.28], [7.75, 4.53, 9.93], [2.54, 5.1, 5.31], [2.91, 4.83, 0.16], [9.73, 5.8, 8.83], [5.29, 5.02, 10.51], [0.76, 1.1, 5.5], [4.16, 3.66, 4.24], [10.15, 1.56, 7.34], [3.19, 6.32, 3.31], [0.24, 1.72, 0.99], [0.74, 9.4, 5.23], [6.41, 7.73, 7.19], [8.8, 0.52, 9.12], [5.95, 8.56, 1.33], [1.91, 2.0, 3.58], [7.71, 2.08, 10.68], [8.28, 8.43, 0.55], [6.68, 8.5, 3.64], [5.52, 7.93, 9.85], [0.57, 4.26, 0.74], [4.63, 10.69, 0.91], [9.55, 10.63, 5.58], [2.72, 0.61, 10.23], [1.86, 2.86, 9.89], [10.23, 8.33, 2.03], [1.47, 8.04, 7.17], [9.67, 6.28, 0.32], [8.13, 4.46, 3.25], [8.63, 1.76, 2.43], [0.77, 9.51, 0.46], [6.65, 3.77, 1.39], [4.85, 6.46, 5.61], [5.55, 10.59, 7.03], [1.19, 5.25, 9.34], [6.49, 1.14, 1.74], [1.57, 3.75, 7.43], [4.2, 1.69, 2.64], [5.88, 3.53, 8.57], [7.4, 9.36, 5.8], [0.19, 10.14, 7.64], [6.22, 2.38, 6.33], [2.28, 0.2, 1.72], [8.38, 6.92, 2.68], [6.92, 10.45, 10.75], [5.37, 10.47, 3.22], [0.57, 3.72, 5.13], [8.04, 10.03, 2.41], [4.09, 8.49, 2.91], [8.05, 2.72, 8.05], [10.3, 5.44, 2.55], [9.63, 9.16, 9.55], [7.53, 6.85, 5.12], [9.39, 10.83, 0.61], [4.28, 4.2, 1.94], [9.38, 5.33, 5.13], [1.8, 4.46, 2.95], [9.06, 3.81, 1.09], [7.83, 7.18, 9.28], [7.81, 0.59, 6.89]], "Hf": [[10.12, 3.03, 9.62], [8.77, 2.59, 5.16], [1.46, 6.83, 1.14], [5.84, 6.03, 3.04], [7.55, 5.29, 7.3], [4.8, 2.31, 10.76], [9.46, 7.97, 6.99], [10.69, 0.04, 3.13], [0.57, 6.84, 4.37], [2.88, 10.41, 6.64]]}}, "density": {"method": "The volume that VASP's r²SCAN gave after the learned potential's quench.", "known_error": "Against 31 measured amorphous metals it was 3% high on average, and its root-mean-square error in a change was 9%.", "g_per_cm3": 9.75}, "resistivity": {"method": "Calculated by the Kubo–Greenwood formula, in r²SCAN without spin, by our plane-wave PAW DFT code, at 500 eV on a shifted 3×3×3 mesh. The formula's delta function is broadened to a half-width of 0.1 eV at 1/e of its height. The conductivity is averaged over the axes. The structure is VASP's relaxed one, with no thermal motion, so the temperature enters only by the Fermi function. Spin–orbit coupling, localisation beyond the cell, and a real sample's impurities, voids and surfaces are left out.", "known_error": "It narrowly missed our bar on 93 measured amorphous metals with under 40% of Mn, Fe and Co. It was about 10% low on average, and the root-mean-square error of the logarithm was 26% (32% among films), against 53% for one constant. By a split made afterwards, the 71 that are based on transition metals give 21% against 28%, with 83% of clearly different pairs in the right order, where our bar is 85%. All ten that measure over 300 µΩ cm came out at 0.4 to 0.7 of that. Only one of the 93 held nitrogen, and none was a boride or phosphide of an early transition metal.", "cautions": ["Some of these results are doubtful; see the notes after them."], "at_300_k_microohm_cm": 87.3, "at_other_broadenings_microohm_cm": {"0.05 eV": 86.7, "0.2 eV": 91.3, "0.4 eV": 101.0}, "notes_on_the_results": {"cautions": ["Among the 16 checked alloys that were calculated at under 100 µΩ cm, one constant did nearly as well as this method (27% against 24%), and so good a conductor can need a larger cell."]}}, "density_of_states": {"method": "Our sums over the same levels, in r²SCAN without spin, by our plane-wave PAW DFT code, each broadened by exp(−x²/s²) with s = 0.15 eV, and counting both spins.", "known_error": "It wasn't checked against measurements. A measured Sommerfeld coefficient is larger than the bare one, by the electrons' coupling to vibrations and spins.", "at_the_fermi_level_per_ev_and_atom": 0.41}, "run_times": ["r²SCAN ground state and Kubo–Greenwood sums in our DFT code (100 atoms): 324 s on 16 vCPUs (AMD EPYC)."]}